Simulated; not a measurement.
{"film": "amorphous In–Ga–Zn oxide (In:Ga:Zn = 1:3:6)", "defect": "an oxygen vacancy", "method": "Plane-wave PAW DFT in VASP 6.6.1, with the potentials In_d, Ga_d_GW, Zn, O and H, at 450 eV, in a periodic amorphous cell of about 72 metal atoms, made self-consistent at the one k-point (¼, ¼, ¼). Each run begins with a rough one in PBEsol, which in a charged cell gives a BRMIX warning, as it starts from neutral atoms. Every run is a single point at a structure that r²SCAN relaxed in our DFT code, in a cell that a learned potential had quenched. A defect's structure is a minimum from a search about one site. It needn't be the lowest there, nor its charge the stable one. The cell has one defect for about 100 O, and a uniform background cancels any charge. Its O are matched to the perfect film's by the least movement, which also names any vacant site, and a distance from the defect is from the nearest of that site and its H. r²SCAN and LAK are meta-GGAs, and HSE06 is a screened hybrid. A shift is a core electron's binding energy, as XPS sees it, less its element's mean in the perfect cell. An initial-state shift has no hole, and is that of the depth of r²SCAN's 1s level, for the metals too. A shift with the hole comes from the cost in total energy of taking an electron from one atom's O 1s, In 3d, Ga 2p or Zn 2p shell and out of the cell, while the valence electrons relax, without spin, and the atoms and the other core electrons are held. That cost less the 1s level's depth is set against its mean over eight O, or two atoms of that metal, drawn at random from the perfect cell, and the difference is added to the initial-state shift. A defect's cell is aligned with the perfect one on the levels of the half of the atoms that lie furthest from the defect. The atoms described are any hydroxyl's O, the nearest metal to any H on metal and, where electrons are trapped, the nearby metal or pair of metals whose spheres gain most s electrons in r²SCAN. Beside an H, those must also match the metals that hold the electrons in our DFT code. If that leaves no O or no metal, the most changed one is added, which is that within 4 Å whose 1s level the defect moves most, up or down. In, Ga and Zn count as bonded to O within 2.65, 2.35 and 2.5 Å, and to H within 2.45, 2.2 and 2.25, and H to O within 1.3.", "film's_making": "The film is modelled by 8 cubic, periodic and stoichiometric cells of 154 atoms, with no surface and no hydrogen of their own. A learned potential cooled each from a melt, at 10 K/ps from 1,900 to 700 K, at no pressure. r²SCAN relaxed the cells to zero pressure, though a cube keeps a shear stress of about 1 GPa, and aged them: it put a vacancy (neutral, and +2) or a proton at each O, or a hydride beside each metal atom, relaxed, undid that and relaxed again, and kept any form that was over 0.04 eV lower with no O–O or metal–metal bond. A wider search can still find lower ones. A sputtered or ALD film isn't made so, and its structure may differ.", "known_errors": "An initial-state shift can have the wrong sign beside a defect: in our first 450 or so defects, r²SCAN's hole added 0.4 to 1.0 eV at a hydroxyl, and took 0.3 to 1.0 eV from a metal with trapped electrons, 0.2 ± 0.1 from a hydride's metal and 0.1 ± 0.2 from an O beside a vacancy. Beside a charged defect that was alone, with no free carriers, the shifts would be roughly 0.2 eV higher for each positive charge and lower for each negative one, which can be 100% of them, and that isn't added. The few drawn atoms leave the zero of the shifts with a hole unsure by about 0.04 eV, or 8% of a shift of 0.5 eV. In five defects' cells, a cutoff of 600 eV or four k-points moved r²SCAN's shifts by at most 0.01 eV, or 2% of their mean size. Between gases, such shifts were within about 5% of those of PySCF with all electrons, though each metal had only two or three gases. No larger cell was tried, and no second code has repeated a film.", "lab_check": "Against hydroxyls' measured O 1s shifts in eight crystalline hydroxides and oxyhydroxides, r²SCAN's were 14% (0.16 eV) off on average, mostly too small, which passes our bar of 25%. LAK's and HSE06's were 12% off. In amorphous InGaZnO₄, ZnGa₂O₄ and ZnAl₂O₄, seven separations of O 1s from a metal's line, less the same in that metal's own oxide, were 92% (0.23 eV) off in r²SCAN, which misses that bar, though the sources themselves scatter by 0.1 to 0.3 eV. The shifts of metal–metal bonds in GaSe and InSe had the right sign and were 33% too small, but are too few for a test. No shift at a vacancy or a hydride was checked.", "series": "XPS shifts: oxygen vacancies in amorphous In–Ga–Zn oxide (In:Ga:Zn = 1:3:6)", "cell": {"name": "cell 8, site 103", "atoms_with_no_defect": "In7 Ga21 Zn42 O84", "side_Å": 12.48, "film's_density_g/cm³": 5.44}, "charge": "+2", "metals_about_the_vacant_site_in_the_perfect_film": "Ga2Zn", "atoms_within_4_Å_of_the_defect_or_described_below,_by_their_numbers_in_this_cell,_xyz_in_Å": "the vacant site: 0.00 0.00 0.00; Ga 16: -0.53 -0.95 1.18; O 77: 0.42 1.14 -1.39; O 120: -1.25 -1.41 -0.49; Ga 19: -0.74 -0.22 -1.84; O 151: -0.31 0.93 1.74; Zn 40: 1.50 1.41 1.24; O 115: 1.06 -1.87 1.26; O 133: -2.28 0.92 -1.88; Ga 26: 2.08 1.80 -1.75; Zn 55: -1.14 2.57 -1.71; Zn 53: -2.17 2.27 1.12; O 102: -1.28 -1.68 2.62; O 86: 2.09 2.65 -0.08; O 82: -0.23 -1.07 -3.32; Ga 10: 2.72 -1.24 1.83; O 129: 2.60 0.49 2.41; O 100: -3.35 0.84 1.12; O 113: -1.25 3.50 -0.02; Ga 24: -2.49 -2.68 -1.23; Ga 17: -0.60 1.83 3.44", "about_this_form": ["The film doesn't go back once this defect is undone, so its changes include a lasting rearrangement."], "atoms": [{"line": "O 1s of atom 151", "is": "the most changed O within 4 Å", "neighbours_(and_how_many_O_each_metal_has)": "Zn at 1.94 Å (3 O), Ga at 1.94 Å (4 O), Ga at 1.97 Å (4 O), Zn at 2.37 Å (4 O)", "from_the_defect_Å": 2.0, "in_the_perfect_film": "Ga at 1.80 Å (4 O), Zn at 1.89 Å (4 O), Zn at 1.95 Å (4 O)", "moved_from_there_Å": 1.17, "initial-state_shift_in_r²SCAN_eV": 1.09, "of_which_the_change_from_the_perfect_film_eV": 1.58, "shift_with_the_hole_eV": {"r²SCAN": 1.04, "LAK": 1.08, "HSE06": 1.11}}, {"line": "Zn 2p of atom 40", "is": "the most changed metal within 4 Å", "neighbours": "O at 1.85, 1.90 and 1.94 Å; nearest metal Ga at 2.98 Å", "from_the_defect_Å": 2.41, "in_the_perfect_film": "O at 1.89, 1.90, 1.98 and 2.05 Å; nearest metal Ga at 3.01 Å", "moved_from_there_Å": 0.45, "initial-state_shift_in_r²SCAN_eV": 1.2, "of_which_the_change_from_the_perfect_film_eV": 1.34, "shift_with_the_hole_eV": {"r²SCAN": 1.11, "LAK": 1.17, "HSE06": 1.19}}], "other_atoms_within_4_Å": {"columns": "the atom (and its neighbours), its distance from the defect in Å, its initial-state shift in r²SCAN, and the change in that from the perfect film, in eV", "rows": ["Ga 16 (4 O) 1.60 0.47 0.94", "O 77 (Ga2Zn) 1.85 0.58 0.20", "O 120 (Ga3, was Ga2Zn) 1.95 0.97 1.04", "Ga 19 (4 O) 1.99 0.25 0.17", "O 115 (Ga2Zn) 2.49 -0.02 0.17", "O 133 (GaZn3) 3.09 0.50 0.10", "Ga 26 (4 O) 3.26 0.74 0.20", "Zn 55 (4 O) 3.29 0.17 0.00", "Zn 53 (4 O) 3.33 0.31 0.53", "O 102 (InGaZn) 3.36 0.01 0.20", "O 86 (Ga2Zn2) 3.38 1.24 0.09", "O 82 (InGaZn, was InGa2Zn) 3.49 -0.25 -0.07", "Ga 10 (4 O) 3.51 -0.49 0.04", "O 129 (GaZn2) 3.58 -0.08 0.10", "O 100 (Zn3) 3.63 -0.46 0.19", "O 113 (Zn4) 3.71 0.84 0.66", "Ga 24 (4 O, was 5 O) 3.86 0.33 0.42", "Ga 17 (4 O) 3.94 0.70 0.69"]}, "initial-state_shifts_in_r²SCAN_of_the_cell's_83_O": {"mean_change_from_the_perfect_film_of_the_11_within_4_Å_eV": 0.39, "greatest_eV": {"here": 1.24, "at_the_same_sites_in_the_perfect_film": 1.15}, "number_over_+0.8_eV": {"here": 6, "at_the_same_sites_in_the_perfect_film": 1}}, "rough_addition_to_the_shifts_beside_the_defect_if_it_were_alone,_with_no_background_or_free_carriers,_as_a_point_charge_in_the_film's_calculated_static_permittivity_eV": 0.46, "mean_seconds_for_one_hole_on_16_vCPUs,_with_the_last_two_starting_from_r²SCAN's_orbitals": {"the start in PBEsol": 194, "r²SCAN": 248, "LAK": 323, "HSE06": 2248}, "run_times": ["r²SCAN ground state, with core levels and field gradients, in VASP, 2 runs (153 to 154 atoms): 482 to 494 s each on 16 vCPUs (AMD EPYC).", "single points with a core hole in r²SCAN, then LAK, then HSE06, in VASP, 2 runs (153 atoms): 2,835 to 3,196 s each on 16 vCPUs (AMD EPYC, Intel Xeon).", "LAK ground state, with core levels and field gradients, in VASP (153 atoms): 524 s on 16 vCPUs (AMD EPYC).", "HSE06 ground state, with core levels and field gradients, in VASP (153 atoms): 2,623 s on 16 vCPUs (Intel Xeon)."]}